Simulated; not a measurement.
{"formula": "AgVO3·H2O", "space_group": "Pnma", "property": "relaxed structure and formation energy", "method": {"name": "r²SCAN+rVV10", "program": "dft", "known_error": "On layered crystals in our tests, it missed measured formation enthalpies by 0.08 eV per atom and volumes by 1.9% on average. Its competing phases and elements may have used any of our builds. Put on one zero, their energies agreed within 0.13 meV per atom in nine of ten, but about one magnetic run in fifty ended in another state."}, "notes": ["The hull is built from a list of measured and predicted phases of these elements, in the same method. Most of those were relaxed by a learned potential and then loosely by DFT, which in a few left the potential's cell as it was.", "In our tests the cohesive energies of 22 transition metals missed by 0.4 eV per atom on average, and a compound carries its elements' errors in proportion.", "The formation energy leaves out zero-point energy, which matters with so much hydrogen.", "A label such as O1 counts that element's sites, in the structure's order.", "The formation energy is relative to fcc Ag, bcc V, O₂ molecules and H₂ molecules.", "Our list of phases has no other structure of this formula, so none was compared.", "r²SCAN+rVV10 puts Cu's and Ag's filled d levels too high, so such a compound's gap is typically 0.8 to 1.5 eV too narrow, and can close."], "caution": "Some of these results are doubtful; see the notes after them.", "values": {"formation_energy_eV_per_atom": -1.52, "energy_above_hull_meV_per_atom": 57, "cohesive_energy_eV_per_atom": 4.54, "band_gap_eV": 2.09, "gap_is_direct": false, "least_direct_gap_eV": 2.14, "density_g_per_cm3": 4.01, "volume_Å3_per_atom": 11.65, "magnetic_order": "none", "dimensions_of_bonding": 2, "is_polar": false, "nearest_neighbours_Å": {"O–H": 0.98, "V–O": 1.63, "Ag–O": 2.19}, "neighbours": {"Ag": "4 O (1 at 2.19, 1 at 2.30 and 2 at 2.38 Å) and 1 V at 3.07 Å [AgO₄, with angles of 79, 101, 116 and 154°]", "V": "5 O (2 at 1.63 to 1.68 and 3 at 1.92 to 1.96 Å, the nearest two 110° apart), 2 V at 3.07 Å and 1 Ag at 3.07 Å", "O1": "3 V (2 at 1.92 and 1 at 1.96 Å)", "O2": "1 V at 1.68 Å and 3 Ag (1 at 2.30 and 2 at 2.38 Å)", "O3": "2 H at 0.98 Å (101° apart) and 1 Ag at 2.19 Å", "O4": "1 V at 1.63 Å", "H": "1 O at 0.98 Å, facing 1 O at 1.72 Å (O–H···O 167°)"}, "shortest_distances_of_other_pairs_Å": {"Ag–Ag": 3.61}, "lowest_mixture_of_other_formulas": [{"formula": "AgVO3", "space_group": "Cm", "share_of_atoms": 0.625, "formation_energy_eV_per_atom": -1.884, "structure_is_from": "the Materials Project"}, {"formula": "H2O", "space_group": "R-3", "share_of_atoms": 0.375, "formation_energy_eV_per_atom": -1.067, "structure_is_from": "the Materials Project"}], "energy_above_that_mixture_meV_per_atom": 57}, "measured": ["The calculation began from the structure of COD 1007229 (Comptes Rendus Hebdomadaires des Seances de l'Academie des Sciences, Ser. II 319, 1319, 1994).", "Measured: volume 12.87 Å³/atom (diffraction)."], "structure": {"cell": {"a": 6.565, "b": 3.69, "c": 15.382}, "sites": [["Ag", "4c", 0.0861, 0.25, 0.0941], ["V", "4c", 0.3804, 0.25, 0.9387], ["O", "4c", 0.0842, 0.25, 0.4685], ["O", "4c", 0.1243, 0.25, 0.9453], ["O", "4c", 0.1995, 0.25, 0.2282], ["O", "4c", 0.4513, 0.25, 0.8372], ["H", "8d", 0.1427, 0.0449, 0.2608]], "relaxed_in": "r²SCAN+rVV10", "before_relaxation": {"source": "a measured one from the Crystallography Open Database", "space_group": "Pnma", "cell": {"a": 7.147, "b": 3.655, "c": 15.763}, "sites": [["Ag", "4c", 0.0567, 0.25, 0.0959], ["V", "4c", 0.3792, 0.25, 0.9421], ["O", "4c", 0.0839, 0.25, 0.472], ["O", "4c", 0.142, 0.25, 0.9489], ["O", "4c", 0.232, 0.25, 0.206], ["O", "4c", 0.439, 0.25, 0.8418], ["H", "8d", 0.22, 0.06, 0.238]]}}, "notes_on_the_results": {"notes": ["DFT reaches this structure both by itself and after a learned potential has taken the relaxation's first steps. No distortion of lower symmetry was looked for, except any that an order of spins or orbitals brings, so the crystal may be unstable against one.", "The crystal's relaxation moved far from the starting structure.", "Its volume ends 9% smaller and its cell's a ends 8% shorter than in the measured structure from which it began. The calculation leaves out thermal and zero-point expansion.", "Through its 4 O, Ag shares edges with 2 Ag, and corners with 2 Ag (Ag–O–Ag 101°) and 3 V. Through its 5 O, V shares edges with 2 V, and corners with 3 Ag and 2 V (V–O–V 149°).", "The strongest bonds, judged by their lengths, form layers, and the shortest contact between those is O–H at 1.72 Å. Between atoms other than H it is O–O at 2.68 Å.", "The relaxed crystal is itself among the listed phases, one from the Materials Project, and the Materials Project or the COD lists a sample in its space group.", "No moments survive from a start with parallel spins.", "The band gap is indirect, from Γ to a point near k = (0.46, 0.4, 0). The least direct gap lies at a point near k = (0.4, 0.38, 0). Here k is in the reciprocal axes of the conventional cell."]}, "run_times": {"relaxation_and_ground_state": ["The learned potential PET-OMat, first guess at the structure, which DFT may not use (32 atoms): 14 s on 4 vCPUs (AMD EPYC).", "r²SCAN+rVV10 single point, 2 runs (32 atoms, spin-polarised): 11 s (24 k-points) and 13 s (30 k-points) on 16 vCPUs (AMD EPYC).", "r²SCAN+rVV10 relaxation, 5 runs (32 atoms): from 10 s (24 k-points, 2 steps) to 20 s (24 k-points, 11 steps) on 16 vCPUs (AMD EPYC), summing to 72 s.", "r²SCAN+rVV10 single point with band energies, 3 runs (32 atoms, 24 k-points): from 10 s (bands at 25 k-points) to 13 s (bands at 46 k-points) on 16 vCPUs (AMD EPYC), summing to 36 s.", "Together these used 36 vCPU-minutes."]}}